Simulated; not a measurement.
{"formula": "ScNb4Ru5", "space_group": "P4/mmm", "property": "plasma frequency and Fermi velocity", "method": {"name": "r²SCAN", "program": "The DFT code and BoltzTraP2 26.3.1", "known_error": "In our tests on 28 metals, its plasma frequencies missed the measured ones by 13% in the median and were mostly too high, most of all in the magnets Fe and FeSn, at 1.7 and 2.6 times the measured."}, "notes": ["BoltzTraP2 interpolated the bands from 2079 irreducible k-points. The sums over the Fermi surface are at 300 K, without spin–orbit coupling. The plasma frequency is Drude's, unscreened. All electrons are taken to have one mean free path λ, which isn't calculated. Correlations that make electrons heavier are left out.", "These are the figures of the magnetic order that is given, and can change much with that order."], "caution": "The crystal's structure or ground state is in some doubt; see the notes after the results.", "structure": {"cell": {"a": 3.172, "c": 15.803}, "sites": [["Sc", "1a", 0, 0, 0], ["Nb", "2g", 0, 0, 0.2007], ["Nb", "2g", 0, 0, 0.4002], ["Ru", "1d", 0.5, 0.5, 0.5], ["Ru", "2h", 0.5, 0.5, 0.1058], ["Ru", "2h", 0.5, 0.5, 0.3031]], "relaxed_in": "r²SCAN", "starting_structure": "a calculated one from the Alexandria database"}, "values": {"plasma_frequency_eV": 4.24, "rms_fermi_velocity_1e5_m_per_s": 3.47, "resistivity_times_mean_free_path_1e-16_ohm_m2": 10.9, "lowest_plasma_frequency_eV": 2.73, "highest_plasma_frequency_eV": 4.82, "resistivity_times_mean_free_path_along_best_axis_1e-16_ohm_m2": 8.44, "resistivity_times_mean_free_path_along_worst_axis_1e-16_ohm_m2": 25.3, "spin_polarisation_of_current_percent": -2}, "ground_state": {"method": "r²SCAN", "program": "dft", "energy_above_hull_meV_per_atom": 59, "magnetic_order": "ferromagnetic", "kind_of_order_is_decided_in_this_method": false}, "notes_on_the_results": {"notes": ["The plasma frequency is 4.82 eV in the ab plane and 2.73 along c, with a root mean square of 4.24.", "The resistivity times λ is 8.44 × 10⁻¹⁶ Ω m² in the ab plane and 25.3 along c, with a harmonic mean of 10.9.", "The mean plasma frequency is 2.97 eV for the majority spin and 3.03 eV for the minority spin, which add in squares. In these sums the two spins have 0.67 and 0.24 states per eV and atom, with root-mean-square velocities of 2.83 and 4.83 × 10⁵ m/s. With one relaxation time, the current's spin polarisation is 2%, in favour of the minority spin.", "The remaining notes are on the crystal's structure and ground state.", "The magnetic order is undecided, since the lowest states are too close to rank with confidence. DFT often gives a metal weak moments that the real one lacks, so this one's may not be real.", "The ground state leaves out spin–orbit coupling, which is strong on Ru, and can change or remove the moments, and with them the order and any gap."]}, "run_times": {"this_property": ["r²SCAN single point with band energies, 13 runs (10 atoms, 576 k-points, spin-polarised): from 17 s (bands at 63 k-points) to 44 s (bands at 320 k-points) on 16 vCPUs (AMD EPYC), summing to 6.5 min.", "BoltzTraP2, band interpolation and Boltzmann transport, 5 runs (10 atoms): from 7 s (21 bands, 144 irreducible k-points) to 51 s (22 bands, 2,079 irreducible k-points) on 4 vCPUs (AMD EPYC), summing to 91 s.", "Together these used 1.8 vCPU-hours."]}}